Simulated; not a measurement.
{"material": "amorphous La₀.₇Y₀.₃O₁.₂₉N₀.₁₄ on 4H-SiC", "family": "amorphous insulators on GaN and silicon carbide", "design": {"channel": "4H-SiC", "host": "La", "guest": "Y", "share": 0.3, "nitrogen": 0.1}, "what": "one periodic stack of amorphous La₀.₇Y₀.₃O₁.₂₉N₀.₁₄ and 4H-SiC(0001), with two interfaces", "formula": "La25Y11C120H24N6O57Si120", "method": "Quenched from the melt with the learned potential PET-MAD, and partly relaxed in r²SCAN with the channel's inner planes held. The barriers use this stack's line-up, HSE06 edges for the channel, and dielectric-dependent PBE0 edges for the vibrating glass. The channel is two mirrored halves, whose backs are capped with hydrogen and face each other across a gap.", "check_against_measurements": {"summary": "Barriers for holes were compared with 18 photoemission values from three groups, mostly of simple oxides on GaN. A change of insulator within one group's values was 0.63 eV off, against 1.03 eV for predicting no change, but among the metal oxides alone it was hardly better than predicting no change. Barriers for electrons failed the same check (1.6 eV off, no better than no change), and oxynitrides, the interface's own dipole and the other properties are unchecked.", "properties": {"barrier for holes": {"bar": "missed, with an error in a change of 0.63 eV, where 0.5 was allowed and predicting no change gives 1.03", "least_change_taken_as_resolved": "0.65 eV"}}, "failed": {"barrier for electrons": "an error in a change of 1.63 eV, against a bar of 0.50 and 1.60 for predicting no change"}}, "known_limit": "Against 12 measured cases on GaN and SiC, ten of this method's conduction edges were within about 0.8 eV, as often high as low. MgO's was about 3 eV too low, and that of an oxide of Al and Ti 1.5 eV too high. So a change in the barrier for electrons between insulators was no better than predicting none.", "caveats": ["By our own rule, a cell is partly crystallised if its cations' strongest Bragg peak is over half a perfect crystal's. Glassy ones have 0.15 to 0.4 of it, and some lie between.", "The hybrid's gaps of these glasses can miss those of real films by about 2 eV either way. Silica's is 9.9 eV against a measured 8.9 (Afanas'ev and Stesmans, 2000), and MgO's barriers on GaN are 2.3 eV for holes and 0.1 for electrons, against a measured 1.2 and 2.8 (Supardan and colleagues, 2019)."], "caution": "Some of these results are doubtful; see the notes after them.", "quench_ps": 13.8, "partly_crystallised": false, "strongest_bragg_peak_of_the_cations": 0.305, "barriers_ev": {"electrons": -0.59, "holes": 1.097}, "r2scan_gap_at_one_k_point_ev": 1.329, "largest_force_left_ev_angstrom": 0.239, "structure_from_learned_potential": {"lattice_angstrom": [[9.228, 5.328, 0.0], [-9.228, 5.328, 0.0], [0.0, 0.0, 48.256]], "sites_fractional": [["Si", 0.993, 0.4978, 0.5667], ["Si", 0.1658, 0.8299, 0.5708], ["Si", 0.0017, 0.0028, 0.5682], ["Si", 0.1611, 0.3371, 0.5713], ["Si", 0.3359, 0.6685, 0.57], ["Si", 0.3346, 0.1704, 0.5671], ["Si", 0.5031, 0.5041, 0.5679], ["Si", 0.6711, 0.8369, 0.5671], ["Si", 0.5027, 0.0023, 0.5693], ["Si", 0.6659, 0.3356, 0.5675], ["Si", 0.8312, 0.6648, 0.5664], ["Si", 0.8351, 0.1667, 0.5668], ["C", 0.167, 0.6657, 0.556], ["C", 0.3333, 0.9996, 0.5562], ["C", 0.1665, 0.1711, 0.5558], ["C", 0.3327, 0.5007, 0.5565], ["C", 0.5008, 0.8352, 0.5557], ["C", 0.5008, 0.3364, 0.5544], ["C", 0.6669, 0.6685, 0.5541], ["C", 0.8365, 0.0017, 0.5541], ["C", 0.667, 0.1678, 0.5552], ["C", 0.8299, 0.4996, 0.5534], ["C", 0.0013, 0.8342, 0.5558], ["C", 0.9992, 0.3342, 0.5546], ["Si", 0.1672, 0.6669, 0.5165], ["Si", 0.333, 0.9993, 0.5165], ["Si", 0.1664, 0.1679, 0.5163], ["Si", 0.3326, 0.4999, 0.5166], ["Si", 0.4995, 0.8335, 0.5162], ["Si", 0.5001, 0.334, 0.5156], ["Si", 0.6664, 0.6668, 0.5154], ["Si", 0.8341, 0.0002, 0.5154], ["Si", 0.6663, 0.1667, 0.5159], ["Si", 0.8326, 0.4997, 0.5151], ["Si", 0.0008, 0.8338, 0.5162], ["Si", 0.0005, 0.3335, 0.5158], ["C", 0.1667, 0.5, 0.5028], ["C", 0.3333, 0.8333, 0.5028], ["C", 0.1667, 1.0, 0.5028], ["C", 0.3333, 0.3333, 0.5028], ["C", 0.5, 0.6667, 0.5028], ["C", 0.5, 0.1667, 0.5028], ["C", 0.6667, 0.5, 0.5028], ["C", 0.8333, 0.8333, 0.5028], ["C", 0.6667, 1.0, 0.5028], ["C", 0.8333, 0.3333, 0.5028], ["C", 0.0, 0.6667, 0.5028], ["C", 0.0, 0.1667, 0.5028], ["Si", 0.1667, 0.5, 0.4635], ["Si", 0.3333, 0.8333, 0.4635], ["Si", 0.1667, 1.0, 0.4635], ["Si", 0.3333, 0.3333, 0.4635], ["Si", 0.5, 0.6667, 0.4635], ["Si", 0.5, 0.1667, 0.4635], ["Si", 0.6667, 0.5, 0.4635], ["Si", 0.8333, 0.8333, 0.4635], ["Si", 0.6667, 1.0, 0.4635], ["Si", 0.8333, 0.3333, 0.4635], ["Si", 0.0, 0.6667, 0.4635], ["Si", 0.0, 0.1667, 0.4635], ["C", 0.1667, 0.6667, 0.4505], ["C", 0.3333, 0.0, 0.4505], ["C", 0.1667, 0.1667, 0.4505], ["C", 0.3333, 0.5, 0.4505], ["C", 0.5, 0.8333, 0.4505], ["C", 0.5, 0.3333, 0.4505], ["C", 0.6667, 0.6667, 0.4505], ["C", 0.8333, 0.0, 0.4505], ["C", 0.6667, 0.1667, 0.4505], ["C", 0.8333, 0.5, 0.4505], ["C", 0.0, 0.8333, 0.4505], ["C", 0.0, 0.3333, 0.4505], ["Si", 0.1667, 0.6667, 0.4114], ["Si", 0.3333, 0.0, 0.4114], ["Si", 0.1667, 0.1667, 0.4114], ["Si", 0.3333, 0.5, 0.4114], ["Si", 0.5, 0.8333, 0.4114], ["Si", 0.5, 0.3333, 0.4114], ["Si", 0.6667, 0.6667, 0.4114], ["Si", 0.8333, 0.0, 0.4114], ["Si", 0.6667, 0.1667, 0.4114], ["Si", 0.8333, 0.5, 0.4114], ["Si", 0.0, 0.8333, 0.4114], ["Si", 0.0, 0.3333, 0.4114], ["C", 1.0, 0.5, 0.3984], ["C", 0.1667, 0.8333, 0.3984], ["C", 0.0, 0.0, 0.3984], ["C", 0.1667, 0.3333, 0.3984], ["C", 0.3333, 0.6667, 0.3984], ["C", 0.3333, 0.1667, 0.3984], ["C", 0.5, 0.5, 0.3984], ["C", 0.6667, 0.8333, 0.3984], ["C", 0.5, 1.0, 0.3984], ["C", 0.6667, 0.3333, 0.3984], ["C", 0.8333, 0.6667, 0.3984], ["C", 0.8333, 0.1667, 0.3984], ["Si", 1.0, 0.5, 0.3592], ["Si", 0.1667, 0.8333, 0.3592], ["Si", 0.0, 0.0, 0.3592], ["Si", 0.1667, 0.3333, 0.3592], ["Si", 0.3333, 0.6667, 0.3592], ["Si", 0.3333, 0.1667, 0.3592], ["Si", 0.5, 0.5, 0.3592], ["Si", 0.6667, 0.8333, 0.3592], ["Si", 0.5, 1.0, 0.3592], ["Si", 0.6667, 0.3333, 0.3592], ["Si", 0.8333, 0.6667, 0.3592], ["Si", 0.8333, 0.1667, 0.3592], ["C", 0.1667, 0.6667, 0.3461], ["C", 0.3333, 0.0, 0.3461], ["C", 0.1667, 0.1667, 0.3461], ["C", 0.3333, 0.5, 0.3461], ["C", 0.5, 0.8333, 0.3461], ["C", 0.5, 0.3333, 0.3461], ["C", 0.6667, 0.6667, 0.3461], ["C", 0.8333, 0.0, 0.3461], ["C", 0.6667, 0.1667, 0.3461], ["C", 0.8333, 0.5, 0.3461], ["C", 0.0, 0.8333, 0.3461], ["C", 0.0, 0.3333, 0.3461], ["H", 0.1667, 0.6667, 0.3239], ["H", 0.3333, 0.0, 0.3239], ["H", 0.1667, 0.1667, 0.3239], ["H", 0.3333, 0.5, 0.3239], ["H", 0.5, 0.8333, 0.3239], ["H", 0.5, 0.3333, 0.3239], ["H", 0.6667, 0.6667, 0.3239], ["H", 0.8333, 0.0, 0.3239], ["H", 0.6667, 0.1667, 0.3239], ["H", 0.8333, 0.5, 0.3239], ["H", 0.0, 0.8333, 0.3239], ["H", 0.0, 0.3333, 0.3239], ["Si", 0.9967, 0.5033, 0.9976], ["Si", 0.1628, 0.8323, 0.006], ["Si", 0.0087, 0.0048, 0.0009], ["Si", 0.1694, 0.3375, 0.0004], ["Si", 0.3327, 0.6696, 0.999], ["Si", 0.3333, 0.1719, 0.0014], ["Si", 0.5012, 0.5071, 0.9982], ["Si", 0.6644, 0.8422, 0.997], ["Si", 0.4884, 0.9953, 0.9991], ["Si", 0.6668, 0.3377, 0.9977], ["Si", 0.834, 0.6759, 0.9982], ["Si", 0.841, 0.1704, 0.9987], ["C", 0.1641, 0.665, 0.013], ["C", 0.3303, 0.0028, 0.0143], ["C", 0.1689, 0.1723, 0.0145], ["C", 0.335, 0.5041, 0.0129], ["C", 0.497, 0.8361, 0.013], ["C", 0.5022, 0.3389, 0.0122], ["C", 0.6659, 0.6733, 0.0117], ["C", 0.8377, 0.0034, 0.0121], ["C", 0.6655, 0.1663, 0.0104], ["C", 0.832, 0.5039, 0.0118], ["C", 0.9986, 0.8356, 0.0148], ["C", 0.0014, 0.3391, 0.0124], ["Si", 0.1659, 0.6655, 0.0524], ["Si", 0.3332, 0.0004, 0.0531], ["Si", 0.1669, 0.1678, 0.0527], ["Si", 0.3344, 0.5011, 0.0518], ["Si", 0.5, 0.8337, 0.0517], ["Si", 0.5012, 0.3353, 0.0517], ["Si", 0.6662, 0.6678, 0.0511], ["Si", 0.8337, 0.0003, 0.0515], ["Si", 0.6667, 0.1665, 0.0509], ["Si", 0.8327, 0.5003, 0.0512], ["Si", 0.999, 0.8333, 0.0532], ["Si", 0.9999, 0.3344, 0.0517], ["C", 0.1667, 0.5, 0.0651], ["C", 0.3333, 0.8333, 0.0651], ["C", 0.1667, 1.0, 0.0651], ["C", 0.3333, 0.3333, 0.0651], ["C", 0.5, 0.6667, 0.0651], ["C", 0.5, 0.1667, 0.0651], ["C", 0.6667, 0.5, 0.0651], ["C", 0.8333, 0.8333, 0.0651], ["C", 0.6667, 1.0, 0.0651], ["C", 0.8333, 0.3333, 0.0651], ["C", 0.0, 0.6667, 0.0651], ["C", 0.0, 0.1667, 0.0651], ["Si", 0.1667, 0.5, 0.1044], ["Si", 0.3333, 0.8333, 0.1044], ["Si", 0.1667, 1.0, 0.1044], ["Si", 0.3333, 0.3333, 0.1044], ["Si", 0.5, 0.6667, 0.1044], ["Si", 0.5, 0.1667, 0.1044], ["Si", 0.6667, 0.5, 0.1044], ["Si", 0.8333, 0.8333, 0.1044], ["Si", 0.6667, 1.0, 0.1044], ["Si", 0.8333, 0.3333, 0.1044], ["Si", 0.0, 0.6667, 0.1044], ["Si", 0.0, 0.1667, 0.1044], ["C", 0.1667, 0.6667, 0.1174], ["C", 0.3333, 0.0, 0.1174], ["C", 0.1667, 0.1667, 0.1174], ["C", 0.3333, 0.5, 0.1174], ["C", 0.5, 0.8333, 0.1174], ["C", 0.5, 0.3333, 0.1174], ["C", 0.6667, 0.6667, 0.1174], ["C", 0.8333, 0.0, 0.1174], ["C", 0.6667, 0.1667, 0.1174], ["C", 0.8333, 0.5, 0.1174], ["C", 0.0, 0.8333, 0.1174], ["C", 0.0, 0.3333, 0.1174], ["Si", 0.1667, 0.6667, 0.1565], ["Si", 0.3333, 0.0, 0.1565], ["Si", 0.1667, 0.1667, 0.1565], ["Si", 0.3333, 0.5, 0.1565], ["Si", 0.5, 0.8333, 0.1565], ["Si", 0.5, 0.3333, 0.1565], ["Si", 0.6667, 0.6667, 0.1565], ["Si", 0.8333, 0.0, 0.1565], ["Si", 0.6667, 0.1667, 0.1565], ["Si", 0.8333, 0.5, 0.1565], ["Si", 0.0, 0.8333, 0.1565], ["Si", 0.0, 0.3333, 0.1565], ["C", 1.0, 0.5, 0.1695], ["C", 0.1667, 0.8333, 0.1695], ["C", 0.0, 0.0, 0.1695], ["C", 0.1667, 0.3333, 0.1695], ["C", 0.3333, 0.6667, 0.1695], ["C", 0.3333, 0.1667, 0.1695], ["C", 0.5, 0.5, 0.1695], ["C", 0.6667, 0.8333, 0.1695], ["C", 0.5, 1.0, 0.1695], ["C", 0.6667, 0.3333, 0.1695], ["C", 0.8333, 0.6667, 0.1695], ["C", 0.8333, 0.1667, 0.1695], ["Si", 1.0, 0.5, 0.2087], ["Si", 0.1667, 0.8333, 0.2087], ["Si", 0.0, 0.0, 0.2087], ["Si", 0.1667, 0.3333, 0.2087], ["Si", 0.3333, 0.6667, 0.2087], ["Si", 0.3333, 0.1667, 0.2087], ["Si", 0.5, 0.5, 0.2087], ["Si", 0.6667, 0.8333, 0.2087], ["Si", 0.5, 1.0, 0.2087], ["Si", 0.6667, 0.3333, 0.2087], ["Si", 0.8333, 0.6667, 0.2087], ["Si", 0.8333, 0.1667, 0.2087], ["C", 0.1667, 0.6667, 0.2218], ["C", 0.3333, 0.0, 0.2218], ["C", 0.1667, 0.1667, 0.2218], ["C", 0.3333, 0.5, 0.2218], ["C", 0.5, 0.8333, 0.2218], ["C", 0.5, 0.3333, 0.2218], ["C", 0.6667, 0.6667, 0.2218], ["C", 0.8333, 0.0, 0.2218], ["C", 0.6667, 0.1667, 0.2218], ["C", 0.8333, 0.5, 0.2218], ["C", 0.0, 0.8333, 0.2218], ["C", 0.0, 0.3333, 0.2218], ["H", 0.1667, 0.6667, 0.244], ["H", 0.3333, 0.0, 0.244], ["H", 0.1667, 0.1667, 0.244], ["H", 0.3333, 0.5, 0.244], ["H", 0.5, 0.8333, 0.244], ["H", 0.5, 0.3333, 0.244], ["H", 0.6667, 0.6667, 0.244], ["H", 0.8333, 0.0, 0.244], ["H", 0.6667, 0.1667, 0.244], ["H", 0.8333, 0.5, 0.244], ["H", 0.0, 0.8333, 0.244], ["H", 0.0, 0.3333, 0.244], ["O", 0.9517, 0.6757, 0.7839], ["N", 0.2821, 0.497, 0.9116], ["La", 0.8176, 0.4492, 0.8208], ["O", 0.8586, 0.1799, 0.9646], ["La", 0.4292, 0.2435, 0.8327], ["O", 0.2221, 0.1533, 0.6564], ["O", 0.3244, 0.6688, 0.966], ["O", 0.9041, 0.3024, 0.8424], ["O", 0.5741, 0.239, 0.6602], ["O", 0.336, 0.822, 0.7344], ["O", 0.9716, 0.8644, 0.7236], ["O", 0.0019, 0.6908, 0.6627], ["Y", 0.3298, 0.3428, 0.6262], ["N", 0.1608, 0.8198, 0.6065], ["N", 0.6569, 0.8623, 0.9625], ["La", 0.1467, 0.8194, 0.7029], ["O", 0.0022, 0.0054, 0.6027], ["La", 0.423, 0.0645, 0.7645], ["O", 0.6627, 0.3377, 0.6015], ["La", 0.9582, 0.1226, 0.8258], ["N", 0.605, 0.3204, 0.7907], ["O", 0.3442, 0.884, 0.6715], ["Y", 0.7275, 0.2157, 0.8738], ["O", 0.3441, 0.1826, 0.6008], ["O", 0.233, 0.4837, 0.7637], ["O", 0.0064, 0.579, 0.7238], ["O", 0.5897, 0.0322, 0.9037], ["O", 0.5142, 0.0123, 0.6039], ["O", 0.9666, 0.4865, 0.5999], ["La", 0.3327, 0.0149, 0.6329], ["O", 0.4812, 0.6445, 0.8465], ["O", 0.6977, 0.5021, 0.6957], ["O", 0.0428, 0.8675, 0.9135], ["Y", 0.4837, 0.6784, 0.9371], ["Y", 0.1988, 0.949, 0.9476], ["La", 0.1465, 0.6465, 0.7647], ["O", 0.5669, 0.7827, 0.7011], ["O", 0.2927, 0.1005, 0.7298], ["O", 0.3043, 0.8433, 0.794], ["La", 0.9758, 0.1512, 0.6363], ["La", 0.7619, 0.7427, 0.6973], ["O", 0.7282, 0.9384, 0.8333], ["Y", 0.9039, 0.8396, 0.7655], ["La", 0.4475, 0.635, 0.7391], ["O", 0.6543, 0.3614, 0.8572], ["La", 0.8254, 0.5473, 0.933], ["O", 0.2662, 0.0296, 0.8549], ["O", 0.4397, 0.4148, 0.7347], ["O", 0.8337, 0.3235, 0.9139], ["O", 0.329, 0.1654, 0.968], ["La", 0.676, 0.5023, 0.6369], ["O", 0.4936, 0.5081, 0.9639], ["La", 0.8588, 0.9199, 0.9348], ["O", 0.0423, 0.0049, 0.968], ["Y", 0.1284, 0.0693, 0.8839], ["O", 0.2727, 0.7618, 0.8569], ["Y", 0.0413, 0.3583, 0.9348], ["Y", 0.3798, 0.9606, 0.8832], ["O", 0.6836, 0.7162, 0.9071], ["N", 0.1455, 0.3396, 0.6073], ["O", 0.6842, 0.6929, 0.7515], ["O", 0.4691, 0.4794, 0.66], ["La", 0.8424, 0.4039, 0.6942], ["O", 0.0575, 0.1732, 0.9146], ["O", 0.2841, 0.129, 0.7913], ["La", 0.1132, 0.8321, 0.8296], ["O", 0.2144, 0.2694, 0.8522], ["O", 0.8905, 0.6575, 0.8444], ["O", 0.3213, 0.0971, 0.9118], ["O", 0.9947, 0.5049, 0.9636], ["O", 0.6837, 0.8423, 0.6004], ["La", 0.674, 0.4528, 0.7519], ["O", 0.6277, 0.228, 0.7237], ["La", 0.5512, 0.9915, 0.6963], ["Y", 0.9687, 0.815, 0.6264], ["O", 0.9755, 0.9476, 0.8508], ["O", 0.8214, 0.652, 0.6003], ["O", 0.5286, 0.0618, 0.8484], ["O", 0.174, 0.3331, 0.9669], ["La", 0.253, 0.5028, 0.8659], ["O", 0.8377, 0.1591, 0.6006], ["O", 0.453, 0.9915, 0.9658], ["O", 0.9194, 0.3384, 0.6544], ["N", 0.8533, 0.7015, 0.964], ["La", 0.4338, 0.2869, 0.6933], ["O", 0.3439, 0.6726, 0.6044], ["O", 0.7648, 0.7598, 0.6506], ["O", 0.6677, 0.337, 0.9634], ["La", 0.7318, 0.7409, 0.86], ["Y", 0.7018, 0.1951, 0.6288], ["La", 0.3274, 0.3144, 0.9331], ["O", 0.9833, 0.0608, 0.7792], ["La", 0.5539, 0.7759, 0.6367], ["O", 0.5146, 0.5099, 0.6022], ["Y", 0.6559, 0.1328, 0.9439], ["La", 0.4845, 0.8484, 0.8268], ["O", 0.6905, 0.0191, 0.6568], ["La", 0.2099, 0.2316, 0.7591], ["La", 0.1233, 0.5801, 0.6312]]}, "structure_after_r2scan": {"lattice_angstrom": [[9.228, 5.328, 0.0], [-9.228, 5.328, 0.0], [0.0, 0.0, 48.256]], "sites_fractional": [["Si", 0.9931, 0.4959, 0.567], ["Si", 0.1631, 0.8283, 0.5708], ["Si", 0.001, 0.0019, 0.5674], ["Si", 0.1638, 0.3356, 0.5705], ["Si", 0.3343, 0.6669, 0.5698], ["Si", 0.3341, 0.168, 0.567], ["Si", 0.5038, 0.5034, 0.5678], ["Si", 0.6707, 0.8357, 0.5669], ["Si", 0.5016, 1.0, 0.5681], ["Si", 0.6657, 0.3331, 0.5674], ["Si", 0.8308, 0.6639, 0.5662], ["Si", 0.8348, 0.1655, 0.5665], ["C", 0.1658, 0.6645, 0.5562], ["C", 0.3319, 0.9977, 0.5561], ["C", 0.1671, 0.1694, 0.5555], ["C", 0.3337, 0.5005, 0.5564], ["C", 0.5001, 0.833, 0.5555], ["C", 0.5006, 0.3349, 0.5546], ["C", 0.6669, 0.6675, 0.5541], ["C", 0.8356, 0.0009, 0.5539], ["C", 0.667, 0.1665, 0.5549], ["C", 0.8302, 0.4985, 0.5538], ["C", 0.0001, 0.833, 0.5555], ["C", 0.9998, 0.3332, 0.5547], ["Si", 0.1669, 0.6666, 0.5165], ["Si", 0.3326, 0.9987, 0.5163], ["Si", 0.1665, 0.1677, 0.5161], ["Si", 0.3329, 0.4997, 0.5165], ["Si", 0.4995, 0.8329, 0.5161], ["Si", 0.5002, 0.3339, 0.5157], ["Si", 0.6663, 0.6666, 0.5154], ["Si", 0.8339, 0.0001, 0.5153], ["Si", 0.6666, 0.1666, 0.5157], ["Si", 0.8325, 0.4994, 0.5152], ["Si", 0.0005, 0.8334, 0.5161], ["Si", 0.0007, 0.3334, 0.5158], ["C", 0.1667, 0.5, 0.5028], ["C", 0.3333, 0.8333, 0.5028], ["C", 0.1667, 1.0, 0.5028], ["C", 0.3333, 0.3333, 0.5028], ["C", 0.5, 0.6667, 0.5028], ["C", 0.5, 0.1667, 0.5028], ["C", 0.6667, 0.5, 0.5028], ["C", 0.8333, 0.8333, 0.5028], ["C", 0.6667, 1.0, 0.5028], ["C", 0.8333, 0.3333, 0.5028], ["C", 0.0, 0.6667, 0.5028], ["C", 0.0, 0.1667, 0.5028], ["Si", 0.1667, 0.5, 0.4635], ["Si", 0.3333, 0.8333, 0.4635], ["Si", 0.1667, 1.0, 0.4635], ["Si", 0.3333, 0.3333, 0.4635], ["Si", 0.5, 0.6667, 0.4635], ["Si", 0.5, 0.1667, 0.4635], ["Si", 0.6667, 0.5, 0.4635], ["Si", 0.8333, 0.8333, 0.4635], ["Si", 0.6667, 1.0, 0.4635], ["Si", 0.8333, 0.3333, 0.4635], ["Si", 0.0, 0.6667, 0.4635], ["Si", 0.0, 0.1667, 0.4635], ["C", 0.1667, 0.6667, 0.4505], ["C", 0.3333, 0.0, 0.4505], ["C", 0.1667, 0.1667, 0.4505], ["C", 0.3333, 0.5, 0.4505], ["C", 0.5, 0.8333, 0.4505], ["C", 0.5, 0.3333, 0.4505], ["C", 0.6667, 0.6667, 0.4505], ["C", 0.8333, 0.0, 0.4505], ["C", 0.6667, 0.1667, 0.4505], ["C", 0.8333, 0.5, 0.4505], ["C", 0.0, 0.8333, 0.4505], ["C", 0.0, 0.3333, 0.4505], ["Si", 0.1667, 0.6667, 0.4114], ["Si", 0.3333, 0.0, 0.4114], ["Si", 0.1667, 0.1667, 0.4114], ["Si", 0.3333, 0.5, 0.4114], ["Si", 0.5, 0.8333, 0.4114], ["Si", 0.5, 0.3333, 0.4114], ["Si", 0.6667, 0.6667, 0.4114], ["Si", 0.8333, 0.0, 0.4114], ["Si", 0.6667, 0.1667, 0.4114], ["Si", 0.8333, 0.5, 0.4114], ["Si", 0.0, 0.8333, 0.4114], ["Si", 0.0, 0.3333, 0.4114], ["C", 1.0, 0.5, 0.3984], ["C", 0.1667, 0.8333, 0.3984], ["C", 0.0, 0.0, 0.3984], ["C", 0.1667, 0.3333, 0.3984], ["C", 0.3333, 0.6667, 0.3984], ["C", 0.3333, 0.1667, 0.3984], ["C", 0.5, 0.5, 0.3984], ["C", 0.6667, 0.8333, 0.3984], ["C", 0.5, 1.0, 0.3984], ["C", 0.6667, 0.3333, 0.3984], ["C", 0.8333, 0.6667, 0.3984], ["C", 0.8333, 0.1667, 0.3984], ["Si", 1.0, 0.5, 0.3592], ["Si", 0.1667, 0.8333, 0.3592], ["Si", 0.0, 0.0, 0.3592], ["Si", 0.1667, 0.3333, 0.3592], ["Si", 0.3333, 0.6667, 0.3592], ["Si", 0.3333, 0.1667, 0.3592], ["Si", 0.5, 0.5, 0.3592], ["Si", 0.6667, 0.8333, 0.3592], ["Si", 0.5, 1.0, 0.3592], ["Si", 0.6667, 0.3333, 0.3592], ["Si", 0.8333, 0.6667, 0.3592], ["Si", 0.8333, 0.1667, 0.3592], ["C", 0.1667, 0.6667, 0.3461], ["C", 0.3333, 0.0, 0.3461], ["C", 0.1667, 0.1667, 0.3461], ["C", 0.3333, 0.5, 0.3461], ["C", 0.5, 0.8333, 0.3461], ["C", 0.5, 0.3333, 0.3461], ["C", 0.6667, 0.6667, 0.3461], ["C", 0.8333, 0.0, 0.3461], ["C", 0.6667, 0.1667, 0.3461], ["C", 0.8333, 0.5, 0.3461], ["C", 0.0, 0.8333, 0.3461], ["C", 0.0, 0.3333, 0.3461], ["H", 0.1667, 0.6667, 0.3239], ["H", 0.3333, 0.0, 0.3239], ["H", 0.1667, 0.1667, 0.3239], ["H", 0.3333, 0.5, 0.3239], ["H", 0.5, 0.8333, 0.3239], ["H", 0.5, 0.3333, 0.3239], ["H", 0.6667, 0.6667, 0.3239], ["H", 0.8333, 0.0, 0.3239], ["H", 0.6667, 0.1667, 0.3239], ["H", 0.8333, 0.5, 0.3239], ["H", 0.0, 0.8333, 0.3239], ["H", 0.0, 0.3333, 0.3239], ["Si", 0.9962, 0.4968, 0.9978], ["Si", 0.1615, 0.8286, 0.01], ["Si", 0.0101, 0.0012, 0.0006], ["Si", 0.1692, 0.3336, 0.0003], ["Si", 0.3338, 0.6668, 0.9988], ["Si", 0.3335, 0.1709, 0.0016], ["Si", 0.5004, 0.5032, 0.9982], ["Si", 0.6655, 0.8385, 0.9967], ["Si", 0.4876, 0.9907, 0.9999], ["Si", 0.6654, 0.3312, 0.9978], ["Si", 0.8321, 0.6683, 0.9984], ["Si", 0.8411, 0.166, 0.9992], ["C", 0.164, 0.6624, 0.0124], ["C", 0.3288, 0.9997, 0.0143], ["C", 0.1686, 0.1689, 0.0144], ["C", 0.3342, 0.5012, 0.0127], ["C", 0.4977, 0.8324, 0.0129], ["C", 0.5026, 0.3361, 0.0122], ["C", 0.6656, 0.6694, 0.0115], ["C", 0.8383, 0.9993, 0.0119], ["C", 0.6646, 0.1617, 0.0106], ["C", 0.8317, 0.4985, 0.0116], ["C", 0.9967, 0.8306, 0.0148], ["C", 0.0016, 0.3351, 0.0125], ["Si", 0.1659, 0.6645, 0.0529], ["Si", 0.333, 0.0005, 0.0537], ["Si", 0.1667, 0.1677, 0.0527], ["Si", 0.3345, 0.5007, 0.0517], ["Si", 0.5006, 0.8329, 0.0517], ["Si", 0.5011, 0.3352, 0.0516], ["Si", 0.6658, 0.6669, 0.051], ["Si", 0.8341, 0.9998, 0.0514], ["Si", 0.6668, 0.1654, 0.0511], ["Si", 0.8321, 0.4989, 0.0512], ["Si", 0.9982, 0.8326, 0.0536], ["Si", 0.9997, 0.3334, 0.0517], ["C", 0.1667, 0.5, 0.0651], ["C", 0.3333, 0.8333, 0.0651], ["C", 0.1667, 1.0, 0.0651], ["C", 0.3333, 0.3333, 0.0651], ["C", 0.5, 0.6667, 0.0651], ["C", 0.5, 0.1667, 0.0651], ["C", 0.6667, 0.5, 0.0651], ["C", 0.8333, 0.8333, 0.0651], ["C", 0.6667, 1.0, 0.0651], ["C", 0.8333, 0.3333, 0.0651], ["C", 0.0, 0.6667, 0.0651], ["C", 0.0, 0.1667, 0.0651], ["Si", 0.1667, 0.5, 0.1044], ["Si", 0.3333, 0.8333, 0.1044], ["Si", 0.1667, 1.0, 0.1044], ["Si", 0.3333, 0.3333, 0.1044], ["Si", 0.5, 0.6667, 0.1044], ["Si", 0.5, 0.1667, 0.1044], ["Si", 0.6667, 0.5, 0.1044], ["Si", 0.8333, 0.8333, 0.1044], ["Si", 0.6667, 1.0, 0.1044], ["Si", 0.8333, 0.3333, 0.1044], ["Si", 0.0, 0.6667, 0.1044], ["Si", 0.0, 0.1667, 0.1044], ["C", 0.1667, 0.6667, 0.1174], ["C", 0.3333, 0.0, 0.1174], ["C", 0.1667, 0.1667, 0.1174], ["C", 0.3333, 0.5, 0.1174], ["C", 0.5, 0.8333, 0.1174], ["C", 0.5, 0.3333, 0.1174], ["C", 0.6667, 0.6667, 0.1174], ["C", 0.8333, 0.0, 0.1174], ["C", 0.6667, 0.1667, 0.1174], ["C", 0.8333, 0.5, 0.1174], ["C", 0.0, 0.8333, 0.1174], ["C", 0.0, 0.3333, 0.1174], ["Si", 0.1667, 0.6667, 0.1565], ["Si", 0.3333, 0.0, 0.1565], ["Si", 0.1667, 0.1667, 0.1565], ["Si", 0.3333, 0.5, 0.1565], ["Si", 0.5, 0.8333, 0.1565], ["Si", 0.5, 0.3333, 0.1565], ["Si", 0.6667, 0.6667, 0.1565], ["Si", 0.8333, 0.0, 0.1565], ["Si", 0.6667, 0.1667, 0.1565], ["Si", 0.8333, 0.5, 0.1565], ["Si", 0.0, 0.8333, 0.1565], ["Si", 0.0, 0.3333, 0.1565], ["C", 1.0, 0.5, 0.1695], ["C", 0.1667, 0.8333, 0.1695], ["C", 0.0, 0.0, 0.1695], ["C", 0.1667, 0.3333, 0.1695], ["C", 0.3333, 0.6667, 0.1695], ["C", 0.3333, 0.1667, 0.1695], ["C", 0.5, 0.5, 0.1695], ["C", 0.6667, 0.8333, 0.1695], ["C", 0.5, 1.0, 0.1695], ["C", 0.6667, 0.3333, 0.1695], ["C", 0.8333, 0.6667, 0.1695], ["C", 0.8333, 0.1667, 0.1695], ["Si", 1.0, 0.5, 0.2087], ["Si", 0.1667, 0.8333, 0.2087], ["Si", 0.0, 0.0, 0.2087], ["Si", 0.1667, 0.3333, 0.2087], ["Si", 0.3333, 0.6667, 0.2087], ["Si", 0.3333, 0.1667, 0.2087], ["Si", 0.5, 0.5, 0.2087], ["Si", 0.6667, 0.8333, 0.2087], ["Si", 0.5, 1.0, 0.2087], ["Si", 0.6667, 0.3333, 0.2087], ["Si", 0.8333, 0.6667, 0.2087], ["Si", 0.8333, 0.1667, 0.2087], ["C", 0.1667, 0.6667, 0.2218], ["C", 0.3333, 0.0, 0.2218], ["C", 0.1667, 0.1667, 0.2218], ["C", 0.3333, 0.5, 0.2218], ["C", 0.5, 0.8333, 0.2218], ["C", 0.5, 0.3333, 0.2218], ["C", 0.6667, 0.6667, 0.2218], ["C", 0.8333, 0.0, 0.2218], ["C", 0.6667, 0.1667, 0.2218], ["C", 0.8333, 0.5, 0.2218], ["C", 0.0, 0.8333, 0.2218], ["C", 0.0, 0.3333, 0.2218], ["H", 0.1667, 0.6667, 0.244], ["H", 0.3333, 0.0, 0.244], ["H", 0.1667, 0.1667, 0.244], ["H", 0.3333, 0.5, 0.244], ["H", 0.5, 0.8333, 0.244], ["H", 0.5, 0.3333, 0.244], ["H", 0.6667, 0.6667, 0.244], ["H", 0.8333, 0.0, 0.244], ["H", 0.6667, 0.1667, 0.244], ["H", 0.8333, 0.5, 0.244], ["H", 0.0, 0.8333, 0.244], ["H", 0.0, 0.3333, 0.244], ["O", 0.8791, 0.5967, 0.779], ["N", 0.2764, 0.4802, 0.9115], ["La", 0.7785, 0.3871, 0.8195], ["O", 0.8581, 0.1724, 0.9652], ["La", 0.3883, 0.2125, 0.8303], ["O", 0.2258, 0.1494, 0.6564], ["O", 0.3261, 0.6681, 0.9656], ["O", 0.8596, 0.2357, 0.8418], ["O", 0.5814, 0.2507, 0.6592], ["O", 0.2911, 0.7811, 0.7346], ["O", 0.9178, 0.8168, 0.7275], ["O", 0.9608, 0.6595, 0.6606], ["Y", 0.3394, 0.3408, 0.6264], ["N", 0.1536, 0.8172, 0.6068], ["N", 0.6604, 0.8567, 0.9618], ["La", 0.1008, 0.783, 0.7031], ["O", 0.0011, 0.0052, 0.6018], ["La", 0.383, 0.0206, 0.7643], ["O", 0.6623, 0.3306, 0.6017], ["La", 0.9254, 0.0643, 0.8258], ["N", 0.565, 0.2648, 0.7906], ["O", 0.2908, 0.847, 0.6709], ["Y", 0.6969, 0.1705, 0.875], ["O", 0.3421, 0.1768, 0.6009], ["O", 0.1765, 0.4272, 0.7621], ["O", 0.9899, 0.5403, 0.7203], ["O", 0.5626, 0.9893, 0.9067], ["O", 0.5101, 0.0062, 0.6026], ["O", 0.969, 0.4835, 0.6005], ["La", 0.3324, 0.0036, 0.6318], ["O", 0.4529, 0.5899, 0.8467], ["O", 0.6751, 0.4664, 0.7027], ["O", 0.0652, 0.8429, 0.914], ["Y", 0.4811, 0.6724, 0.9368], ["Y", 0.2195, 0.9482, 0.948], ["La", 0.099, 0.5965, 0.7631], ["O", 0.5235, 0.7391, 0.7026], ["O", 0.2535, 0.0507, 0.7283], ["O", 0.262, 0.7891, 0.7951], ["La", 0.9891, 0.1625, 0.6345], ["La", 0.716, 0.698, 0.6977], ["O", 0.7059, 0.8456, 0.8224], ["Y", 0.8417, 0.7865, 0.7692], ["La", 0.3963, 0.5827, 0.7389], ["O", 0.6136, 0.3006, 0.855], ["La", 0.8284, 0.5281, 0.9345], ["O", 0.2561, 0.9919, 0.8546], ["O", 0.3918, 0.3669, 0.7341], ["O", 0.8178, 0.2887, 0.9135], ["O", 0.3339, 0.1631, 0.9681], ["La", 0.688, 0.4959, 0.6364], ["O", 0.4916, 0.5034, 0.9638], ["La", 0.8597, 0.8882, 0.9356], ["O", 0.0477, 0.9919, 0.968], ["Y", 0.1219, 0.04, 0.8847], ["O", 0.2421, 0.7112, 0.8574], ["Y", 0.0332, 0.3334, 0.9353], ["Y", 0.3577, 0.9123, 0.8842], ["O", 0.6809, 0.689, 0.9072], ["N", 0.1538, 0.3354, 0.6067], ["O", 0.6258, 0.6455, 0.7547], ["O", 0.4808, 0.4765, 0.6612], ["La", 0.8063, 0.3527, 0.6952], ["O", 0.0577, 0.152, 0.9148], ["O", 0.2404, 0.0854, 0.7901], ["La", 0.098, 0.7854, 0.8317], ["O", 0.1867, 0.2258, 0.8515], ["O", 0.8666, 0.6074, 0.8413], ["O", 0.3258, 0.0852, 0.9114], ["O", 0.9958, 0.4926, 0.9636], ["O", 0.685, 0.8415, 0.6003], ["La", 0.6336, 0.4163, 0.7535], ["O", 0.5849, 0.1729, 0.7233], ["La", 0.4962, 0.9391, 0.698], ["Y", 0.96, 0.819, 0.6267], ["O", 0.9468, 0.9044, 0.8557], ["O", 0.823, 0.653, 0.6003], ["O", 0.5203, 0.983, 0.8514], ["O", 0.1731, 0.3244, 0.9668], ["La", 0.2261, 0.4628, 0.8666], ["O", 0.8371, 0.1583, 0.6005], ["O", 0.4466, 0.9813, 0.9667], ["O", 0.9011, 0.3144, 0.6555], ["N", 0.8512, 0.6885, 0.9639], ["La", 0.4178, 0.2594, 0.6925], ["O", 0.3382, 0.6702, 0.6044], ["O", 0.766, 0.7686, 0.6528], ["O", 0.6663, 0.3234, 0.9635], ["La", 0.7106, 0.6874, 0.8594], ["Y", 0.6916, 0.1769, 0.6288], ["La", 0.3306, 0.3063, 0.933], ["O", 0.9414, 0.0177, 0.7787], ["La", 0.5471, 0.7584, 0.6352], ["O", 0.5171, 0.5103, 0.6023], ["Y", 0.6517, 0.1094, 0.9447], ["La", 0.4618, 0.7899, 0.8252], ["O", 0.6237, 0.9887, 0.6577], ["La", 0.1564, 0.1728, 0.7555], ["La", 0.1177, 0.5882, 0.6324]]}, "definitions": "The barrier for holes is the channel's valence edge less the insulator's, and that for electrons is the insulator's conduction edge less the channel's. By our own rule, the glass's valence edge passes over one filled level for every 20 anions, which in oxides usually puts it 0.2 to 0.7 eV under the highest, and with nitrogen can put it further. Its conduction edge passes over up to as many empty levels that are spread over fewer than ten atoms.", "notes_on_the_results": {"caveats": ["Half or more of this design's stacks partly crystallised, so its mean barriers aren't those of a wholly amorphous insulator."]}, "run_times": ["r²SCAN and HSE06 on the channel's crystal (8 atoms): 8 s on 16 vCPUs (Intel Xeon).", "melt, quench and vibrations of the glass with PET-MAD, 6 runs (97 atoms): 717 to 2,381 s each on 4 vCPUs (AMD EPYC, Intel Xeon).", "r²SCAN relaxation of the glass in the DFT code, 6 runs (97 atoms): 294 to 892 s each on 16 vCPUs (AMD EPYC, Intel Xeon).", "levels of the glass in the DFT code, once with HSE06 and twice with dielectric-dependent PBE0, 6 runs (97 atoms): 298 to 905 s each on 16 vCPUs (AMD EPYC, Intel Xeon).", "melt and quench of the insulator on the channel with PET-MAD, 10 runs (267 atoms): 892 to 1,541 s each on 16 vCPUs (AMD EPYC, Intel Xeon).", "r²SCAN relaxation of the stack in the DFT code, 10 runs (363 atoms): 247 to 696 s each on 16 vCPUs (AMD EPYC, Intel Xeon)."]}